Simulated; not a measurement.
{"formula": "Ca2YMoO6", "space_group": "P2_1/c", "property": "band gap and magnetic moments under pressure", "method": {"name": "r²SCAN+U (U = 2.7 eV on Mo), from cells of slightly less and more volume with the shape and atoms relaxed, at 0 K", "program": "dft", "known_error": "In our tests of r²SCAN on nine mostly stiff crystals without moments, the gap's dE/d ln V was on average 1.0 eV from the measured one and its dE/dP 7 meV per GPa, though a soft crystal's error per GPa can be many times that, and those tests say nothing of a magnet's slopes."}, "notes": ["The remaining notes are on the crystal's structure and ground state.", "The gap in r²SCAN+U may be too narrow, but a U on Mo or W can also open a gap in a crystal that is really a metal.", "r²SCAN+U can choose the wrong magnetic order, or give one to a crystal that really has none.", "A U can give moments to a compound with one d electron that really has none, as it does the metal SrVO₃, and VO₂, whose ions really pair."], "caution": "Some of these results are doubtful; see the notes after them.", "structure": {"cell": {"a": 5.547, "b": 5.792, "c": 9.839, "beta": 125.08}, "sites": [["Ca", "4e", 0.2385, 0.0566, 0.7499], ["Y", "2a", 0, 0, 0], ["Mo", "2d", 0.5, 0, 0.5], ["O", "4e", 0.1656, 0.1762, 0.4492], ["O", "4e", 0.2564, 0.7099, 0.4354], ["O", "4e", 0.377, 0.0494, 0.2652]], "relaxed_in": "r²SCAN+U (U = 2.7 eV on Mo)", "starting_structure": "a calculated one from the Alexandria database"}, "values": {"gap_slope_with_pressure_meV_per_GPa": null, "gap_slope_with_log_volume_eV": null, "least_direct_gap_slope_with_log_volume_eV": 1.08, "log_moment_slope_with_log_volume": 0.39, "hydrostatic_bulk_modulus_GPa": 149}, "ground_state": {"method": "r²SCAN+U", "program": "dft", "energy_above_hull_meV_per_atom": 30, "band_gap_eV": 0.87, "magnetic_order": "ferromagnetic", "kind_of_order_is_decided_in_this_method": false}, "notes_on_the_results": {"notes": ["With 2% less and more volume (steps of 0.02 in ln V), and the shape and atoms relaxed, in the same magnetic order, the pressure changes by +3.10 and −2.87 GPa, which is a bulk modulus of 149 GPa. Each 1% of volume changes a by 0.35%, b by 0.27% and c by 0.37%, and the angles too.", "The r²SCAN+U gap changes by −3 meV when squeezed and by +13 meV when stretched. Those make no single slope. The squeezed side alone gives a dE/d ln V of 0.14 eV and the stretched side 0.65, and neither counts as a result.", "The least direct gap changes by −19 meV when squeezed and by +24 meV when stretched, so its dE/d ln V is 1.08 eV and its dE/dP is −7.2 meV per GPa.", "The integral of the spin density's size, which is 0.12 μB per atom, changes by −0.86% when squeezed and by +0.70% when stretched, so d ln m/d ln V is 0.39. The net moment doesn't change.", "The remaining notes are on the crystal's structure and ground state.", "The magnetic order is undecided, since the lowest states are too close to rank with confidence.", "The gap depends on the order: in r²SCAN+U and on the same k-points, another state, with opposed spins and no net moment, has a gap that is 0.39 eV wider."]}, "run_times": {"this_property": ["r²SCAN+U relaxation in a fixed cell, 7 runs (20 atoms, 150 k-points, spin-polarised): from 32 s (2 steps) to 75 s (6 steps) on 16 vCPUs (AMD EPYC), summing to 6.5 min.", "r²SCAN+U single point with band energies, 3 runs (20 atoms, 150 k-points, bands at 58 k-points, spin-polarised): 29 to 38 s each on 16 vCPUs (AMD EPYC), summing to 98 s.", "Together these used 2.2 vCPU-hours."]}}